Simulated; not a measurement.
{"formula": "Na3MnCr2S6", "space_group": "C2/m", "property": "refractive index and optical absorption", "method": {"name": "r²SCAN by independent particles, moved to HSE06's gap, without excitons, local fields, phonons or spin–orbit coupling", "program": "dft", "known_error": "We have no test on magnets, and in our tests on 54 other crystals with direct gaps over 1.2 eV, it missed the refractive index measured below the gap by 3% on average."}, "notes": ["HSE06 can open a false gap in a magnetic chalcogenide, pnictide or intermetallic compound of V, Cr, Fe, Co or Ni that is really a metal, or make a real gap far too wide: in one of our tests three times the measured one.", "The onsets share the error of HSE06's gap. In our tests on 44 magnetic insulators of 3d metals, HSE06 missed the measured gap, mostly an edge of absorption, by 0.7 eV on average, and was usually too wide.", "Coordinates of k are in the reciprocal axes of the conventional cell.", "The remaining notes are on the crystal's structure and ground state.", "r²SCAN can choose the wrong magnetic order, or give one to a crystal that really has none."], "caution": "Some of these results are doubtful; see the notes after them.", "values": {"refractive_index_at_long_wavelengths": 2.77, "electronic_permittivity": 7.67, "refractive_index_at_589_nm": 2.92, "refractive_index_at_589_nm_by_polarisation": {"nearly perpendicular to the ab plane": 2.48, "along b": 3.02, "at 7° from a": 3.21}, "birefringence_at_long_wavelengths": 0.471, "birefringence_at_589_nm": 0.722, "abbe_number": null, "onset_of_direct_absorption_at_1_per_μm_eV": 0.93, "onset_above_band_gap_eV": 0.12, "onset_of_direct_absorption_at_10_per_μm_eV": 2.26, "direct_absorption_at_589_nm_per_μm": 8.1, "efficiency_of_an_ideal_solar_cell_0.5_μm_thick_by_direct_absorption_percent": 20.6}, "structure": {"cell": {"a": 6.291, "b": 10.663, "c": 6.827, "beta": 108.58}, "sites": [["Na", "2a", 0, 0, 0], ["Na", "4g", 0, 0.3352, 0], ["Mn", "2d", 0, 0.5, 0.5], ["Cr", "4h", 0, 0.1651, 0.5], ["S", "4i", 0.2215, 0, 0.7127], ["S", "8j", 0.2337, 0.334, 0.6965]], "relaxed_in": "r²SCAN", "starting_structure": "a calculated one from the Alexandria database"}, "ground_state": {"method": "r²SCAN", "program": "dft", "energy_above_hull_meV_per_atom": 18, "magnetic_order": "ferromagnetic", "kind_of_order_is_decided_in_this_method": false}, "notes_on_the_results": {"notes": ["Every transition is moved up by 0.73 eV, which makes the least direct gap 0.93 eV, as in HSE06. The band gap in HSE06 is 0.81 eV, and without phonons nothing is absorbed between the two.", "The transition across r²SCAN's least direct gap, at a point near k = (0.37, 0.74, 0.11), is weak: its Kane energy 2|p|²/m is 0.04 eV, as a mean over polarisations. No transition at that point up to 3.0 eV higher has a mean Kane energy of 1 eV.", "Some polarisation reaches 1 per μm at 0.93 eV, and at 1.04 eV all of them do, a spread of 0.10 eV. The first polarisation lies at 11° from a and the last nearly perpendicular to the ab plane, 73° apart.", "Up to 8 eV, the mean ε₂, smoothed by 0.1 eV, has peaks of 2.4 at 1.1 eV, 3.9 at 2.4 eV, 6.4 at 4.1 eV and 7.6 at 5.1 eV.", "Light of 589 nm lies above the direct gap, so the index there is the real part of a complex one, which we haven't tested and which can change fast with the wavelength. The mean index doesn't rise from 656 nm to 486, where it is 2.95 and 2.73, so it has no Abbe number.", "Sunlight (AM1.5G) offers 53.7 mA/cm² above the band gap of 0.81 eV, of which a film 500 nm thick on a mirror, with no reflection at its front, absorbs 42.9 by direct transitions. With only the radiative loss of a perfect absorber with that gap, a film's efficiency would be 20.6%. That is as uncertain as the absorption near the edge.", "The shift exceeds the gap that it corrects, so the strength of the absorption near the edge is uncertain. Where that absorption is strong, the index is uncertain too, even at long wavelengths. In a magnet one shift for all transitions is crude, and those within an ion's own shell, which colour many such crystals, are missing.", "The remaining notes are on the crystal's structure and ground state.", "The magnetic order is undecided, since the lowest states are too close to rank with confidence.", "The gap depends on the order: in r²SCAN and on the same k-points, another state, with opposed spins and no net moment, has a gap that is 0.23 eV wider.", "Calculated moments can open a gap as narrow as this crystal's in one that is really a metal, as r²SCAN's do in TaSe₂, though a real gap may also be wider."]}, "run_times": {"this_property": ["HSE06 single point with band energies, 3 runs (12 atoms, 36 k-points, spin-polarised): from 27 s (bands at 7 k-points) to 47 s (bands at 14 k-points) on 16 vCPUs (Intel Xeon), summing to 1.8 min.", "PBEsol+U single point, 6 runs (12 atoms, 18 k-points, spin-polarised): 5 to 8 s each on 4 vCPUs (Intel Xeon), summing to 40 s.", "PBEsol+U search for the lowest filling of the orbitals (12 atoms, 18 k-points, spin-polarised, light settings): 8 s on 4 vCPUs (Intel Xeon).", "r²SCAN single point with independent-particle optics (12 atoms, 288 k-points, 117 bands, k·p interpolation between the k-points, spin-polarised): 48 s on 16 vCPUs (AMD EPYC).", "r²SCAN single point with independent-particle optics (12 atoms, 288 k-points, 1 k-point for the optics, 30 empty bands, spin-polarised): 52 s on 16 vCPUs (Intel Xeon).", "Together these used 58 vCPU-minutes."]}}